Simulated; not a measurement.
{"material": "amorphous SiO₂/largely crystalline HfO₂ with an oxide layer of 75% Ba and 25% Ga", "family": "dipole layers between amorphous silica and largely crystalline hafnia", "design": {"dopant": "Ba", "codopant": "Ga", "share": 25}, "added_cations_1e14_per_cm2": {"Ba": 5.44, "Ga": 1.81}, "method": "Learned potentials made this structure. NEP89 quenched the two films, and PET-MAD relaxed them, and then, with every mass set to 25 u, melted the middle of the stack at 5000 K, held it at 3200 K for 4.5 ps, cooled it to 1400 K in 9 ps and then to 100 K, and relaxed it. r²SCAN at 500 eV (PAW, Γ point, dipole correction) then relaxed it for up to 12 steps, towards 0.12 eV/Å. Atoms tagged 0 stayed where the potentials put them, and those tagged 2 moved as one body. The undoped stacks' and crystalline oxides' values were calculated beforehand in the DFT code, with the same PAW files. A threshold shift is the vacuum step of a blank, which is the same stack with a layer of HfO₂, less this stack's.", "check_against_measurements": "This method missed its check: for six elements, differences between mean shifts were 0.32 V off, where 0.25 was allowed and predicting no change gives 0.44. That supports a large change's direction, and not its size. The other quantities are unchecked. No measured shift was compared for Ba. No measured shift was compared for Ga.", "limits": "There is no silicon channel, gate metal or fixed charge, and the layer was put at the interface by hand. The potentials have no explicit long-range electrostatics. PET-MAD's energies favour large dipoles more than r²SCAN's do, so it probably exaggerates differences between layers. The slab's free faces can set its gap. The melt's height is fixed by an assumed volume for each oxide, which the added thickness mostly repeats.", "note": "This is one small glass. Its step scatters from glass to glass by 0.6 to 1.2 V, depending on the layer, so only the mean of many is a prediction. A state's shares are as the DFT code divides it among the atoms, and another division would give other shares.", "zero_of_the_shifts": "The blank only adds HfO₂ to HfO₂, which should shift nothing, yet its vacuum step lies 0.26 ± 0.05 V from that of the stack with no layer, for an unknown cause. So the zero of these shifts is unsure by about that much, and those from the blank were mostly more negative than the measured ones.", "threshold_shift_of_all_cells_V": {"mean": -0.986, "standard_error": 0.088, "cells": 128, "mean_from_the_stack_with_no_layer": -0.721}, "r2SCAN": {"vacuum_step_hafnia_less_silica_eV": -0.69, "slab_gap_eV": 3.946, "highest_filled_state_shares": {"O": 0.95, "Si": 0.01, "Hf": 0.03, "Ba": 0.01, "Ga": 0.0}, "lowest_empty_state_shares": {"O": 0.61, "Si": 0.08, "Hf": 0.06, "Ba": 0.17, "Ga": 0.07}, "threshold_shift_V": -0.6, "largest_force_left_eV_per_angstrom": 0.103, "dopants": {"Ba": {"effective_coordination_number": 5.52, "oxygen_bond_angstrom": 2.738, "share_of_its_oxygens_on_Si": 0.58, "share_of_its_oxygens_on_Hf": 0.5}, "Ga": {"effective_coordination_number": 3.9, "oxygen_bond_angstrom": 1.847, "share_of_its_oxygens_on_Si": 0.5, "share_of_its_oxygens_on_Hf": 0.38}}, "Si_O_Si_bridges": 42, "oxygens_on_one_Si": 12, "O_O_bonds": 0}, "structure_from_the_learned_potentials": {"cell_angstrom": [10.5, 10.5, 30.0], "elements": "O Si O Si O O O Si Si Si Si O O O O O O O Si O O O O O O O O Si Si O O O Si Si Si Si O O O O O Si O Si Si O O Si O O O Si Si Si O O Si O O O O O O O O O O Si Si O O Si O O O Hf Hf O O O O Hf Hf O O Hf O O O Hf Hf O Hf O O O O O O Hf Hf Hf O Hf Hf O O O O O O O O O Hf Hf Hf O O O O Hf Hf O O O Hf O O Hf O Hf Hf O Hf O O O O Hf O O O O O O Ba O O O Ga O Ba Ba Ba O Ba O O Ga Ba", "tags": "00011100100010000111001100100010110000110000111000011111110011111011111012211122112222122111112111222211121111111112222122222211112121212212222211111111111111111", "positions_angstrom": [[5.39, 8.342, 6.091], [2.246, 3.444, 6.175], [2.34, 6.485, 8.159], [2.639, 9.388, 11.447], [0.422, 7.95, 14.971], [5.896, 7.679, 13.273], [1.194, 2.421, 5.458], [0.856, 8.887, 6.674], [8.972, 4.098, 9.693], [4.861, 2.137, 6.79], [2.404, 6.354, 6.53], [0.125, 1.775, 7.783], [9.694, 9.601, 10.672], [1.341, 10.381, 6.236], [5.27, 7.155, 8.407], [6.27, 3.005, 6.802], [5.158, 4.375, 8.65], [3.754, 3.027, 10.684], [2.715, 1.832, 11.112], [8.948, 5.27, 10.839], [3.773, 2.955, 5.883], [7.704, 4.504, 8.685], [7.369, 1.028, 14.77], [2.166, 7.14, 17.108], [3.962, 6.274, 6.161], [1.108, 8.76, 8.271], [2.503, 8.264, 10.289], [6.443, 4.4, 7.654], [5.823, 9.786, 6.705], [7.312, 9.922, 6.116], [7.438, 0.256, 10.533], [1.628, 7.661, 5.935], [9.842, 7.725, 13.805], [7.398, 1.829, 10.832], [0.986, 2.712, 8.763], [5.941, 8.342, 9.262], [6.418, 5.698, 6.662], [5.719, 9.681, 8.334], [3.292, 0.309, 10.959], [1.248, 9.679, 12.219], [4.353, 1.982, 8.341], [0.433, 1.247, 6.279], [5.031, 0.62, 6.231], [8.786, 10.09, 6.669], [10.19, 10.146, 12.137], [5.368, 8.566, 10.766], [3.64, 8.879, 12.644], [1.553, 7.498, 9.173], [9.752, 8.802, 6.406], [9.444, 0.815, 5.817], [1.853, 4.984, 5.84], [3.13, 5.831, 17.137], [10.453, 5.78, 11.37], [5.272, 8.844, 12.383], [10.03, 1.2, 12.494], [2.226, 2.127, 12.607], [6.319, 1.307, 13.551], [6.181, 2.511, 10.084], [0.121, 3.906, 9.41], [8.699, 10.322, 8.284], [7.574, 8.298, 9.506], [0.614, 4.477, 12.044], [10.346, 6.964, 12.458], [0.568, 6.557, 10.047], [1.526, 1.863, 10.007], [2.088, 3.343, 7.774], [9.389, 9.276, 13.308], [8.384, 9.707, 9.732], [4.806, 3.02, 9.473], [8.691, 2.624, 10.305], [7.174, 2.11, 12.402], [5.295, 6.881, 6.805], [8.416, 9.024, 19.36], [7.782, 0.498, 24.538], [7.454, 9.248, 22.725], [4.793, 5.61, 20.454], [7.246, 0.285, 19.144], [0.615, 7.568, 20.839], [10.223, 0.503, 24.487], [4.926, 9.254, 22.529], [3.235, 9.214, 18.749], [2.124, 3.896, 19.087], [1.092, 3.998, 23.014], [2.532, 3.997, 24.54], [4.973, 7.503, 24.487], [8.928, 5.748, 24.114], [8.937, 3.905, 20.186], [7.782, 3.998, 24.542], [2.205, 2.248, 22.726], [10.063, 2.346, 20.45], [7.152, 7.432, 19.009], [6.564, 3.904, 16.205], [6.295, 1.795, 16.468], [6.088, 0.475, 20.869], [2.532, 0.497, 24.54], [7.825, 0.669, 17.244], [4.935, 0.479, 16.181], [0.879, 0.509, 20.812], [7.454, 2.249, 22.727], [3.677, 5.747, 24.115], [3.678, 9.246, 24.114], [6.342, 4.0, 23.015], [0.896, 5.681, 18.985], [10.01, 5.552, 20.433], [10.075, 9.439, 20.402], [2.204, 9.248, 22.725], [4.466, 5.994, 16.248], [6.136, 7.418, 20.839], [6.009, 5.672, 18.854], [0.937, 3.959, 20.899], [0.754, 2.322, 18.822], [5.981, 3.964, 20.944], [6.04, 1.934, 18.638], [3.541, 3.956, 20.522], [4.809, 2.268, 20.273], [1.091, 0.498, 23.014], [8.928, 2.249, 24.115], [10.223, 4.003, 24.484], [10.177, 2.255, 22.53], [8.869, 6.498, 19.178], [7.783, 7.498, 24.539], [1.092, 7.498, 23.012], [8.928, 9.248, 24.114], [2.532, 7.497, 24.538], [10.176, 9.257, 22.528], [10.176, 5.757, 22.529], [4.591, 9.275, 20.365], [0.748, 9.234, 18.832], [8.86, 0.766, 20.265], [2.036, 7.582, 19.228], [2.204, 5.747, 22.725], [2.14, 0.549, 18.808], [6.342, 7.498, 23.014], [3.602, 0.552, 20.434], [6.341, 0.498, 23.013], [5.945, 9.195, 18.817], [7.455, 5.747, 22.728], [10.223, 7.503, 24.485], [3.512, 7.49, 20.628], [3.677, 2.247, 24.116], [4.927, 2.254, 22.531], [4.972, 4.002, 24.487], [4.973, 0.5, 24.486], [4.926, 5.757, 22.53], [1.835, 0.527, 16.834], [5.28, 2.354, 14.165], [10.06, 6.065, 16.624], [7.187, 6.966, 16.98], [8.577, 6.896, 14.396], [3.436, 5.772, 18.763], [6.102, 5.436, 17.03], [0.377, 2.928, 14.687], [6.778, 5.214, 13.549], [9.943, 0.843, 15.6], [2.934, 2.49, 15.352], [3.34, 2.294, 18.629], [2.894, 9.095, 15.63], [5.832, 10.316, 12.956], [2.288, 4.459, 16.959], [0.51, 2.823, 12.894], [6.916, 8.933, 15.361]]}, "structure_after_r2SCAN": {"cell_angstrom": [10.5, 10.5, 30.0], "elements": "O Si O Si O O O Si Si Si Si O O O O O O O Si O O O O O O O O Si Si O O O Si Si Si Si O O O O O Si O Si Si O O Si O O O Si Si Si O O Si O O O O O O O O O O Si Si O O Si O O O Hf Hf O O O O Hf Hf O O Hf O O O Hf Hf O Hf O O O O O O Hf Hf Hf O Hf Hf O O O O O O O O O Hf Hf Hf O O O O Hf Hf O O O Hf O O Hf O Hf Hf O Hf O O O O Hf O O O O O O Ba O O O Ga O Ba Ba Ba O Ba O O Ga Ba", "tags": "00011100100010000111001100100010110000110000111000011111110011111011111012211122112222122111112111222211121111111112222122222211112121212212222211111111111111111", "positions_angstrom": [[5.39, 8.342, 6.091], [2.246, 3.444, 6.175], [2.34, 6.485, 8.159], [2.632, 9.375, 11.449], [0.442, 7.563, 14.92], [5.774, 7.461, 13.238], [1.194, 2.421, 5.458], [0.856, 8.887, 6.674], [8.97, 4.09, 9.689], [4.861, 2.137, 6.79], [2.404, 6.354, 6.53], [0.125, 1.775, 7.783], [9.652, 9.57, 10.708], [1.341, 10.381, 6.236], [5.27, 7.155, 8.407], [6.27, 3.005, 6.802], [5.158, 4.375, 8.65], [3.691, 3.021, 10.655], [2.669, 1.816, 11.105], [8.95, 5.264, 10.82], [3.773, 2.955, 5.883], [7.704, 4.504, 8.685], [7.487, 0.67, 14.643], [2.2, 6.29, 16.76], [3.962, 6.274, 6.161], [1.108, 8.76, 8.271], [2.486, 8.256, 10.29], [6.443, 4.4, 7.654], [5.823, 9.786, 6.705], [7.312, 9.922, 6.116], [7.394, 0.266, 10.452], [1.628, 7.661, 5.935], [9.889, 7.528, 13.73], [7.38, 1.818, 10.822], [0.986, 2.712, 8.763], [5.941, 8.342, 9.262], [6.418, 5.698, 6.662], [5.719, 9.681, 8.334], [3.28, 0.304, 10.978], [1.253, 9.656, 12.23], [4.353, 1.982, 8.341], [0.433, 1.247, 6.279], [5.031, 0.62, 6.231], [8.786, 10.09, 6.669], [10.176, 10.062, 12.186], [5.328, 8.464, 10.741], [3.626, 8.827, 12.626], [1.553, 7.498, 9.173], [9.752, 8.802, 6.406], [9.444, 0.815, 5.817], [1.853, 4.984, 5.84], [3.138, 4.972, 16.836], [10.478, 5.74, 11.304], [5.252, 8.681, 12.36], [10.01, 1.112, 12.549], [2.149, 2.11, 12.59], [6.414, 1.041, 13.492], [6.147, 2.561, 10.148], [0.121, 3.906, 9.41], [8.699, 10.322, 8.284], [7.57, 8.296, 9.498], [0.602, 4.427, 12.0], [10.488, 6.965, 12.334], [0.55, 6.513, 9.957], [1.5, 1.828, 9.987], [2.088, 3.343, 7.774], [9.457, 9.127, 13.357], [8.377, 9.702, 9.731], [4.785, 3.022, 9.478], [8.674, 2.623, 10.309], [7.19, 2.004, 12.404], [5.295, 6.881, 6.805], [8.397, 8.295, 19.001], [7.714, -0.299, 24.23], [7.385, 8.451, 22.416], [4.756, 4.825, 20.153], [7.212, -0.461, 18.92], [0.579, 6.77, 20.52], [10.154, -0.294, 24.179], [4.857, 8.457, 22.22], [3.214, 8.409, 18.404], [2.073, 3.101, 18.805], [1.023, 3.201, 22.705], [2.462, 3.2, 24.232], [4.904, 6.706, 24.178], [8.859, 4.951, 23.805], [8.9, 3.111, 19.815], [7.713, 3.201, 24.234], [2.136, 1.451, 22.417], [10.004, 1.557, 20.136], [7.118, 6.711, 18.694], [6.876, 3.275, 16.085], [6.361, 1.261, 16.362], [6.019, -0.317, 20.588], [2.463, -0.3, 24.231], [7.867, 0.056, 17.075], [5.027, -0.07, 15.939], [0.837, -0.282, 20.488], [7.386, 1.452, 22.418], [3.608, 4.95, 23.806], [3.609, 8.45, 23.805], [6.273, 3.202, 22.706], [0.85, 4.886, 18.657], [9.957, 4.765, 20.103], [10.044, 8.638, 20.088], [2.135, 8.451, 22.417], [4.48, 5.027, 15.941], [6.075, 6.681, 20.525], [6.005, 4.937, 18.593], [0.877, 3.15, 20.588], [0.675, 1.526, 18.476], [5.923, 3.179, 20.638], [6.02, 1.237, 18.442], [3.473, 3.195, 20.256], [4.73, 1.495, 20.019], [1.022, -0.299, 22.706], [8.859, 1.452, 23.807], [10.154, 3.206, 24.175], [10.108, 1.458, 22.221], [8.812, 5.766, 18.921], [7.714, 6.701, 24.231], [1.023, 6.701, 22.703], [8.859, 8.451, 23.806], [2.463, 6.7, 24.229], [10.107, 8.46, 22.22], [10.107, 4.96, 22.22], [4.554, 8.466, 20.05], [0.734, 8.444, 18.528], [8.813, -0.037, 20.058], [1.995, 6.777, 18.895], [2.136, 4.95, 22.417], [2.106, -0.256, 18.551], [6.273, 6.701, 22.705], [3.548, -0.272, 20.141], [6.272, -0.3, 22.705], [5.918, 8.473, 18.501], [7.386, 4.95, 22.419], [10.154, 6.706, 24.176], [3.448, 6.691, 20.3], [3.608, 1.45, 23.807], [4.858, 1.457, 22.223], [4.903, 3.205, 24.178], [4.904, -0.297, 24.177], [4.857, 4.96, 22.222], [1.849, -0.182, 16.568], [5.325, 1.995, 14.165], [10.176, 5.22, 16.132], [7.065, 6.329, 16.658], [8.606, 6.626, 14.134], [3.422, 4.945, 18.457], [6.138, 4.723, 16.796], [0.11, 3.023, 14.657], [6.742, 4.973, 13.528], [9.982, 0.716, 15.649], [3.028, 1.716, 15.142], [3.294, 1.506, 18.39], [2.899, 8.365, 15.435], [5.926, 10.112, 12.817], [2.27, 3.615, 16.692], [0.421, 2.799, 12.903], [7.029, 8.547, 15.281]]}, "run_times": ["melt and quench of 2 cells with the learned potential PET-MAD, 64 runs (161 atoms): 2,061 to 5,702 s each on 4 vCPUs (AMD EPYC, Intel Xeon).", "r²SCAN relaxation, 128 runs (161 atoms): 118 to 1,322 s each on 16 vCPUs (AMD EPYC, Intel Xeon).", "HSE06 single point, 4 runs (161 atoms): 533 to 965 s each on 16 vCPUs (AMD EPYC, Intel Xeon)."]}